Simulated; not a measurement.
{"formula": "SiO2", "space_group": "C2/c", "property": "point defect", "of": {"defect": "interstitial H"}, "method": {"name": "HSE06 supercell at one k-point, with the atoms held where r²SCAN left them after a search in PBEsol, and corrected for its size", "program": "VASP 6.6.1, with our DFT code for the band gap and the permittivities, and pydefect 0.10.1 for the correction", "known_error": "Hydrogen's levels were 0.09 eV from measured ones on average in eight semiconductors, though in wide gaps it came out deep where a shallow state is also seen."}, "notes": ["Charges from +1 to −1 were calculated, in a supercell of 72 atoms whose images lie 9.7 Å apart. There, at one mean-value k-point, away from Γ, VASP relaxed twelve defect structures with PBEsol, and then, with r²SCAN, the best at each charge that the defect held. A relaxation stops, often at its first step in the second functional, once it is predicted to gain under 4 meV more in the first or 8 meV in the second, and that gain is counted. One that runs out of steps may have up to 50 meV left. The size correction (after Kumagai and Oba) uses a static permittivity of 4.2 to 4.6 by axis.", "Only its likeliest places were calculated, so a lower one may have been missed. Only the nearest neighbours are listed, so longer bonds may be left out.", "The remaining notes are on the crystal's structure and ground state.", "The gap in r²SCAN is typically 20 to 30% too narrow, by our tests."], "caution": "Some of these results are doubtful; see the notes after them.", "structure": {"cell": {"a": 13.786, "b": 4.867, "c": 8.708, "beta": 128.84}, "sites": [["Si", "4e", 0, 0.0317, 0.25], ["Si", "8f", 0.1666, 0.2518, 0.1533], ["O", "8f", 0.0638, 0.2249, 0.1853], ["O", "8f", 0.1059, 0.1607, 0.9315], ["O", "8f", 0.2121, 0.4331, 0.6867]], "relaxed_in": "r²SCAN", "starting_structure": "a measured one from the Crystallography Open Database"}, "values": {"host_band_gap_eV": 7.77, "stable_charges": [1, -1], "transition_levels": [{"charges": "+1/-1", "above_valence_band_eV": 5.07, "below_conduction_band_eV": 2.7}]}, "ground_state": {"method": "r²SCAN", "program": "our DFT code", "energy_above_hull_meV_per_atom": 0, "magnetic_order": "none"}, "notes_on_the_results": {"notes": ["VASP then ran HSE06 on three of the defect's structures and on the perfect cell, with the atoms held. Those are the states that were stable in r²SCAN or might become so, and the hybrid hasn't tested any other charge. The valence-band top is the perfect cell's highest level, moved by r²SCAN's step from its k-point to the true top, and the gap of 7.8 eV is HSE06's by our DFT code.", "As the Fermi level rises through the gap, the defect's charge goes from +1 to −1. (+1/−1) lies 5.07 eV above the valence-band top and 2.70 eV below the conduction-band bottom. It takes more than one electron at once (negative U), and there the charge 0 lies 0.64 eV higher.", "Counting from the valence-band top, the study from r²SCAN's energies, in the same gap, has (+1/−1) at 5.03 eV.", "At a charge of +1, it has 1 O at 1.04 Å. At a charge of −1, it has 2 Si at 1.68 to 1.74 Å.", "HSE06 often makes so wide a gap too narrow, by a few tenths of an eV or, in the widest, by over 2 eV, so levels may lie further from one edge or both than is given, and one just inside the true gap may be missed.", "Another form of this crystal is 2 meV per atom lower, so this one may be unstable to a distortion that this supercell can't hold."]}, "run_times": {"this_property": ["Our DFT code, r²SCAN single point (18 atoms, 45 k-points): 8 s on 4 vCPUs (AMD EPYC).", "Our DFT code, HSE06 single point with band energies (18 atoms, 30 k-points, bands at 1 k-point): 49 s on 16 vCPUs (AMD EPYC).", "Our DFT code, r²SCAN single point with band energies (18 atoms, 108 k-points, bands at 4 k-points): 11 s on 4 vCPUs (AMD EPYC).", "Our DFT code, r²SCAN DFPT Γ-point phonons, permittivity and Born charges with their ground state (18 atoms, 45 k-points, further k-points of its own for the field's response): 22 s on 16 vCPUs (AMD EPYC).", "pydefect, finite-size charge corrections, 14 runs: 2 s each on 4 vCPUs (Intel Xeon), summing to 28 s.", "Its runs, timed or not, include those on the perfect crystal, and the semilocal search for the defect's structures."]}}